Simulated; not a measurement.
{"property": "XPS core-level shifts at a defect", "host": "Hf₀.₅Zr₀.₅O₂ in hafnia's polar orthorhombic form, with Hf and Zr in alternate (001) planes", "formula": "HfZrO4", "space_group": "Pc", "defect": "C on a site of O next to Ga on a site of Hf", "symbol": "C_O–Ga_Hf(+3)", "charge": 3, "series": ["Core-level shifts of C in Hf₀.₅Zr₀.₅O₂ in hafnia's polar orthorhombic form, with Hf and Zr in alternate (001) planes", "Core-level shifts of Ga in Hf₀.₅Zr₀.₅O₂ in hafnia's polar orthorhombic form, with Hf and Zr in alternate (001) planes", "Core-level shifts of the host's atoms around a guest on a site of O next to Ga on a site of Hf in Hf₀.₅Zr₀.₅O₂ in hafnia's polar orthorhombic form, with Hf and Zr in alternate (001) planes"], "method": "Every value is calculated by DFT, and not measured, in the plane-wave PAW program VASP 6.6.1. The cell has 144 sites, on a lattice from r²SCAN in our DFT code, with one mean-value k-point, a cutoff of 410 eV, a finer grid for the density than usual and the PAW files C, Ga_d_GW, Hf_sv_GW, O and Zr_sv. The start is the lowest state of this charge in an earlier search of many sites, shapes and spins, in r²SCAN and HSE06. Its relaxation is in the meta-GGA r²SCAN, as a closed shell. That state's bonds, charges and core levels are used to choose at most three atoms, within 5.5 Å of the defect. On that structure, r²SCAN, the screened hybrid HSE06 and the GGA PBEsol give each one's binding energy as the difference of two total energies (ΔSCF), without and with a whole core hole. Its electron leaves the cell, the valence electrons relax, and the atoms and the other core electrons are held. The hole has no spin, and there is no spin–orbit coupling. Such an energy holds a constant of the PAW file, so only its shift is given, from a reference in the same supercell. Our own code aligns each cell with the perfect one by its far atoms' core levels, and takes out the potential of a charged defect's images, as Kumagai and Oba's point charges (Phys. Rev. B 89, 195205) in the crystal's calculated static permittivity. Bader charges are from critic2, with the smooth valence density summed in the whole density's basins, so they can differ from all-electron ones. The warm-ups start from neutral atoms' density, which in a charged cell draws a harmless warning from VASP's mixer (BRMIX).", "definitions": "A positive shift is to a higher binding energy. It's that between two peaks of one sample, with one Fermi level, in the limit of few defects. A defect that moves the Fermi level also moves all the peaks together, which isn't counted. A charged defect's own potential is counted, with no screening by free carriers or by a nearby defect of the other sign. The initial-state part is from the Kohn–Sham core level in the ground state, and the screening part is the rest, which is negative where the electrons screen the hole better than at the reference. The final state is the one that an SCF with a closed shell reached, and there are no satellites, widths or intensities. Few atoms lie beside a dilute defect, so a shift doesn't show that its peak could be seen. A small v is a vacancy.", "lab_check": "This method missed its lab check, whose mark was a mean miss of 25%. On 36 shifts of a host's atom with one or two known bonds changed, r²SCAN's mean miss was 0.63 eV, or 56% of the measured shifts' mean size (59% in HSE06 and 52% in PBEsol). Of the 34 that were measured at 0.3 eV or more, it gave 33 the right sign and 1 almost no shift, but it gave the smaller shift of Si–H in silicon the wrong sign. All are lines of O, C, Si, Ge or As, so no metal's line was checked, and none was measured at a lone defect in a bulk crystal. They are of the same bond at a surface, at an interface or in a film, where its strain, screening and charge differ. Our shift was too large in 13 of the 14 where our defect was charged (mostly O–H), and too small in 15 of the 22 where it was neutral. On 6 shifts between two forms of a guest, mostly in heavily doped or implanted samples, r²SCAN's mean miss was 2.55 eV (89%), with every sign right. Most of that miss is from two shifts in SiO₂ between forms of opposite charge, which it made about 2.5 times too large.", "known_error": "In our tests in r²SCAN, a cell about twice as large moved 35 shifts at 16 charged defects by a mean 0.02 eV (1.5% of their mean size) and at most 0.08, and 12 shifts at 6 neutral ones by a mean 0.04 eV (6%) and at most 0.15, at a deep defect in silicon. A cutoff of 600 eV with harder PAW files for the light elements moved 20 shifts by a mean 0.01 eV (0.7%). Like atoms' core levels in the perfect cells differ by up to 0.04 eV, and mostly by under 0.01, so a shift of under 0.1 eV means little. Searching 61 defects again, with three times the random moves, found a lower state at 7 of their 183 stable charges (4%).", "lines": [{"line": "C 1s", "atom": "C1", "which": "the defect's own C", "neighbours_in_r²SCAN": "3 O at 1.41 to 1.44 Å, 1 Ga at 1.94 Å, 1 Hf at 2.82 Å and 1 Zr at 2.84 Å", "Bader_charge_in_r²SCAN_e": 1.22, "against": "the line of C_O(-2) in the same crystal", "shift_eV": {"r²SCAN": 8.78, "HSE06": 8.89, "PBEsol": 8.26}, "agreement_between_methods": "The three methods agree on the sign. They span 0.63 eV, or 7% of their mean size.", "parts_in_r²SCAN_eV": {"initial_state": 7.64, "screening": 1.14}, "alignment_and_images_included_in_r²SCAN_eV": 0.62, "reference_sites_in_r²SCAN": [{"neighbours": "2 Hf at 2.09 to 2.15 Å, 2 Zr at 2.10 to 2.13 Å and 3 O at 2.63 to 2.64 Å", "Bader_charge_e": -1.78}]}, {"line": "Ga 2p", "atom": "Ga2", "which": "the defect's own Ga", "neighbours_in_r²SCAN": "4 O at 1.83 to 2.16 Å and 1 C at 1.94 Å", "Bader_charge_in_r²SCAN_e": 1.78, "against": "the line of Ga_Hf(-1) in the same crystal", "shift_eV": {"r²SCAN": 0.03, "HSE06": 0.02, "PBEsol": 0.08}, "agreement_between_methods": "The three methods agree that it's within 0.1 eV of zero. They span 0.06 eV.", "parts_in_r²SCAN_eV": {"initial_state": 0.23, "screening": -0.2}, "alignment_and_images_included_in_r²SCAN_eV": 0.57, "reference_sites_in_r²SCAN": [{"neighbours": "6 O at 1.95 to 2.25 Å", "Bader_charge_e": 1.98}]}, {"line": "O 1s", "atom": "O4", "which": "the O whose bonds the defect changes most, or one of several such, which is on or near a site of its own, 1.4 Å from the nearest part of the defect", "neighbours_in_r²SCAN": "1 C at 1.43 Å, 1 Zr at 2.14 Å and 1 Hf at 2.26 Å", "Bader_charge_in_r²SCAN_e": -1.28, "against": "the line of O on the same kind of site in the perfect crystal", "shift_eV": {"r²SCAN": 1.75, "HSE06": 1.76, "PBEsol": 1.68}, "shift_from_the_mean_line_of_all_its_sites_eV": {"r²SCAN": 1.97, "HSE06": 1.99, "PBEsol": 1.9}, "agreement_between_methods": "The three methods agree on the sign. They span 0.08 eV, or 5% of their mean size.", "parts_in_r²SCAN_eV": {"initial_state": 1.48, "screening": 0.27}, "alignment_and_images_included_in_r²SCAN_eV": 0.36, "reference_sites_in_r²SCAN": [{"is_this_atom's": true, "share": 0.25, "neighbours": "2 Hf at 2.12 to 2.24 Å and 2 Zr at 2.15 to 2.26 Å", "Bader_charge_e": -1.34, "shift_from_the_mean_eV": 0.21}, {"share": 0.25, "neighbours": "2 Hf at 2.13 to 2.25 Å and 2 Zr at 2.13 to 2.26 Å", "Bader_charge_e": -1.35, "shift_from_the_mean_eV": 0.23}, {"share": 0.25, "neighbours": "2 Hf at 2.04 to 2.13 Å and 1 Zr at 2.17 Å", "Bader_charge_e": -1.33, "shift_from_the_mean_eV": -0.22}, {"share": 0.25, "neighbours": "2 Zr at 2.04 to 2.16 Å and 1 Hf at 2.13 Å", "Bader_charge_e": -1.32, "shift_from_the_mean_eV": -0.22}]}], "structure_in_r²SCAN": {"shape": "One C lies between the sites, with 3 O at 1.41 to 1.44 Å, 1 Ga at 1.94 Å, 1 Hf at 2.82 Å and 1 Zr at 2.84 Å. One Ga lies 0.93 Å from a 7-fold site of Hf, with 4 O at 1.83 to 2.16 Å and 1 C at 1.94 Å. A 3-fold site of O is empty, 2.34 Å from the C and 2.37 Å from the Ga. Those two atoms are 1.94 Å apart. The empty site of O is of kind 4 of 4, which has 2 Zr at 2.04 to 2.16 Å and 1 Hf at 2.13 Å in the perfect crystal.", "largest_force_eV_per_Å": 0.04, "triplet_above_the_closed_shell_at_this_structure_and_k_point_eV": 3.61, "nearest_and_most_shifted_atoms": {"columns": "atom, x, y and z (Å from the defect's middle), Bader charge (e), and initial-state shift (eV; C 1s, Ga 2p, Hf 4f, O 1s and Zr 3d) from its own site in the perfect crystal, or for one of the defect's own atoms from its reference", "rows": ["C1 0.784 -0.551 -0.722 +1.22 +7.64", "Ga2 -1.098 -0.110 -0.508 +1.78 +0.23", "O3 1.578 0.514 -1.182 -1.28 +1.60", "O4 1.285 -1.175 0.460 -1.28 +1.48", "O5 0.936 -1.581 -1.722 -1.26 +1.43", "O6 -1.205 1.462 -1.448 -1.30 +0.37", "O7 -1.642 -1.407 0.757 -1.33 +0.50", "O8 -1.902 -1.338 -1.817 -1.33 +0.50", "O9 -1.951 1.156 1.014 -1.38 +1.03", "Zr10 -0.619 2.527 2.047 +2.64 +0.77", "Zr11 2.368 -0.313 2.092 +2.66 +0.40", "O12 1.390 0.798 3.560 -1.34 +0.76", "O13 2.882 1.362 1.159 -1.31 +0.53", "O14 0.966 3.233 0.711 -1.35 +0.53", "Hf15 2.568 -2.730 -0.571 +2.66 +0.44", "Zr16 2.187 -0.327 -3.180 +2.68 +0.42", "O17 -1.798 3.737 3.230 -1.31 +0.77", "O18 3.555 -1.394 3.276 -1.32 +0.65"]}, "references": {"C_O(-2)": "One C lies on a 4-fold site of O, with 2 Hf at 2.09 to 2.15 Å, 2 Zr at 2.10 to 2.13 Å and 3 O at 2.63 to 2.64 Å. The site of O that holds C is of kind 1 of 4, which has 2 Hf at 2.12 to 2.24 Å and 2 Zr at 2.15 to 2.26 Å in the perfect crystal.", "Ga_Hf(-1)": "One Ga lies on a 7-fold site of Hf, with 6 O at 1.95 to 2.25 Å."}, "primitive_cell_Å": ["0.0000 5.0511 0.0000", "-0.0077 0.0000 5.0781", "5.2654 0.0000 -0.0080"], "supercell_matrix": [[-2, 1, -1], [1, -2, -1], [-1, -2, 1]], "nearest_image_Å": 12.5}, "run_times": ["r²SCAN relaxation in VASP, with core levels and a triplet's single point, 3 runs (144 atoms): 773 to 1,164 s each on 16 vCPUs (AMD EPYC, Intel Xeon).", "r²SCAN relaxation of the perfect cell in VASP, with core levels (144 atoms): 273 s on 16 vCPUs (Intel Xeon).", "r²SCAN single point in VASP, and its Bader charges in critic2, 4 runs (144 atoms): 282 to 451 s each on 16 vCPUs (AMD EPYC, Intel Xeon).", "r²SCAN single points without a core hole and with each, in VASP, from a semilocal warm-up, 4 runs (144 atoms): 418 to 784 s each on 16 vCPUs (AMD EPYC, Intel Xeon).", "HSE06 single point without a core hole, in VASP, from a semilocal warm-up, 4 runs (144 atoms): 1,372 to 1,566 s each on 16 vCPUs (AMD EPYC, Intel Xeon).", "HSE06 single point with a core hole, in VASP, from a semilocal warm-up, 9 runs (144 atoms): 961 to 1,875 s each on 16 vCPUs (AMD EPYC, Intel Xeon).", "PBEsol single points without a core hole and with each, in VASP, from a semilocal warm-up, 4 runs (144 atoms): 239 to 655 s each on 16 vCPUs (AMD EPYC, Intel Xeon).", "PBEsol single point without a core hole, in VASP, from a semilocal warm-up (144 atoms): 182 s on 16 vCPUs (AMD EPYC)."]}